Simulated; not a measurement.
{"title": "The residual resistivity of Al3Nb (D022) with vacancies on sites of Al, 12.0 for each 100 of all its sites, which is 16% of its Al sites", "composition, at.%": {"Al": 71.6, "Nb": 28.4}, "the perfect crystal": "Al3Nb (D022), I4/mmm (139)", "series": ["The residual resistivity of Al3Nb (D022) with vacancies on sites of Al", "The residual resistivity of Al3Nb (D022) with defects, about 12 for each 100 of all the crystal's sites", "The residual resistivity of aluminides with vacancies on sites of Al, about 12 for each 100 of all the crystal's sites"], "method": "The Kubo–Greenwood formula, summed by our own script on the levels and velocities of plane-wave PAW DFT in VASP 6.6.1, in r²SCAN, PBEsol and LDA, all on structures that PBEsol relaxed at 400 eV on 2×2×2 k-points. Each method has one self-consistent run on each cell, on 8 other inequivalent k-points, at 400 eV, with a Gaussian smearing of 0.1 eV and the PBE PAW datasets Al and Nb_pv. The runs have no spin, and no moments were tried. A periodic cell conducts perfectly by itself, so each one's conductivity, as a mean over directions, was summed with an added scattering rate η of 0.1 to 0.5 eV (a Lorentzian's half width), and fitted to 1/(ρ + aη) + cη. The result is the cells' mean ρ, and the extrapolation is our own. The atoms are at rest, so it leaves out phonons, as well as grain boundaries, surfaces, spin–orbit coupling and localisation beyond the cell.", "structures found by": "Three supercells of different shapes each had 144 Al and 48 Nb sites. In each, 23 random Al atoms were taken out. Each cell was shaken and relaxed on the learned potential PET-MAD, and PBEsol then relaxed its atoms and its cell. The disorder is frozen in, and wasn't annealed. We didn't calculate whether the crystal would hold so much, or would hold it in this form, so a real film may instead have other defects, clusters or a second phase.", "our tests": "We compared about 680 of our results with about 3 defects for each 100 sites, in PBEsol, with the dilute limit by another method and program, which they needn't match exactly. In hosts with ample carriers, about 530 defects with no spin gave a median of 0.99 times that limit, with four fifths between 0.78 and 1.22 times, and all between 0.3 and 2.5. Another 70 weak scatterers, whose limit is under 5 µΩ·cm, gave 0.8 to 2.3 times, and 34 that were run with spin 0.2 to 1.9. In semimetals and other hosts with few carriers, 46 gave 0.1 to 3.3 times. That leaves out the cases that we call unresolved and ten whose guests lay in another place, and no larger amount was compared. The functionals share these errors, so their spread is no bound on them.", "lab check": "This method narrowly passed its lab check on crystals. r²SCAN (or PBEsol, for three with moments) was off by a factor of 1.32 on average, where our limit for passing is 1.35, against the measured residual resistivities of 21 crystals with 2 to 26% of vacancies or solutes. It gave 0.6 to 1.3 times the measured value, but 3.5 times for one nitride whose perfect crystal is unstable. It put in the right order all ten pairs that differ only in amount, and whose measured values differ by over 20%. None had interstitials or exchanged atoms, and none was of NiAl, TiN, Ru, Mo, Rh or Ir.", "doubts": ["Some of these results are doubtful; see the notes after them."], "results": {"r²SCAN": {"the residual resistivity, in µΩ·cm": 251, "the same from each cell alone, µΩ·cm": [241, 215, 296], "the same from η of 0.2 to 0.6 eV, µΩ·cm": 252, "the same for the perfect crystal, which should give zero, µΩ·cm": 36.5, "states at the Fermi level, per eV and atom": 0.46, "the perfect crystal's states there": 0.14}, "PBEsol": {"the residual resistivity, in µΩ·cm": 241, "the same from each cell alone, µΩ·cm": [236, 206, 283], "the same from η of 0.2 to 0.6 eV, µΩ·cm": 242, "the same for the perfect crystal, which should give zero, µΩ·cm": 58.0, "states at the Fermi level, per eV and atom": 0.51, "the perfect crystal's states there": 0.15}, "LDA": {"the residual resistivity, in µΩ·cm": 241, "the same from each cell alone, µΩ·cm": [236, 205, 281], "the same from η of 0.2 to 0.6 eV, µΩ·cm": 242, "the same for the perfect crystal, which should give zero, µΩ·cm": 56.7, "states at the Fermi level, per eV and atom": 0.51, "the perfect crystal's states there": 0.15}}, "the methods' range, as % of their mean": 4, "the resistivity over the number of defects for each 100 of all the sites, µΩ·cm": {"r²SCAN": 21, "PBEsol": 20, "LDA": 20}, "each element's rough share of the states at the Fermi level within the atoms' spheres, in r²SCAN, %": {"Al": 10, "Nb": 90}, "the relaxed cells, in PBEsol": {"density, g/cm³": 4.44, "the perfect crystal's density, g/cm³": 4.6, "swelling over the perfect crystal with as many sites, % by volume (unsure by 0.5 points or more)": -4.0, "the largest principal strain of any cell against the perfect crystal, at equal volumes, % (unsure by up to 2 points)": 4.1, "rms move of the atoms from their sites, Å": 0.49, "shortest and typical distance from an atom of the first element to the nearest of the second, Å": {"Nb–Nb": [2.64, 3.49], "Nb–Al": [2.53, 2.64], "Al–Al": [2.54, 2.67]}}, "the first cell": {"vectors, Å": [[-7.233, 7.649, -8.725], [3.621, 11.435, 8.688], [10.921, 3.85, -8.764]], "atoms, Å": [["Al", 3.8, 11.58, -13.11], ["Al", -5.34, 7.78, -6.56], ["Al", 10.77, 6.0, -6.61], ["Al", -1.79, 9.69, -8.98], ["Al", 0.08, 9.67, -11.03], ["Al", 5.26, 4.08, -2.31], ["Al", -3.19, 7.75, -4.65], ["Al", -3.33, 9.59, -6.65], ["Al", 8.61, 9.09, -8.39], ["Al", -0.16, 5.81, -2.21], ["Al", 8.1, 10.27, -10.92], ["Al", -0.44, 7.68, -4.51], ["Al", 1.56, 7.61, -6.64], ["Al", -0.25, 9.49, -6.75], ["Al", 1.86, 9.63, -8.83], ["Al", 3.84, 9.45, -10.95], ["Al", 2.0, 11.54, -10.93], ["Al", 3.82, 15.25, -13.05], ["Al", -5.3, 11.44, -6.53], ["Al", 10.73, 9.29, -6.5], ["Al", 1.69, 5.85, -0.02], ["Al", 1.8, 7.55, -2.24], ["Al", 3.46, 7.69, -4.43], ["Al", 5.5, 7.91, -6.54], ["Al", 3.52, 9.55, -6.57], ["Al", 5.87, 9.3, -9.02], ["Al", 5.67, 11.44, -10.95], ["Al", -1.7, 11.69, -6.74], ["Al", 3.59, 5.81, 2.11], ["Al", 5.37, 5.84, -0.16], ["Al", 7.27, 5.85, -2.27], ["Al", 5.17, 7.59, -2.27], ["Al", 7.4, 7.82, -4.49], ["Al", 8.85, 11.09, -6.31], ["Al", 2.08, 13.42, -8.69], ["Al", 3.96, 13.42, -10.84], ["Al", 2.02, 15.24, -10.86], ["Al", -0.35, 9.43, -2.1], ["Al", -1.95, 11.69, -2.23], ["Al", 1.71, 11.41, -6.64], ["Al", 0.2, 13.59, -6.68], ["Al", 11.06, 11.46, -4.02], ["Al", 1.57, 7.61, 2.2], ["Al", 10.49, 13.31, -6.6], ["Al", 1.48, 9.49, -0.03], ["Al", 3.28, 9.73, -2.25], ["Al", 3.3, 11.61, -4.46], ["Al", 5.73, 11.05, -6.57], ["Al", 4.12, 13.25, -6.75], ["Al", -3.15, 9.28, -2.33], ["Al", 5.99, 15.16, -10.99], ["Al", 6.0, 16.98, -8.65], ["Al", -3.82, 13.78, -2.3], ["Al", -3.52, 15.25, -4.5], ["Al", 5.5, 7.66, 2.09], ["Al", 3.55, 9.51, 2.14], ["Al", 5.44, 9.53, -0.06], ["Al", 7.22, 9.42, -2.16], ["Al", 5.37, 11.39, -2.16], ["Al", 7.25, 11.36, -4.11], ["Al", 7.28, 13.23, -6.37], ["Al", 0.36, 15.08, -4.38], ["Al", 0.25, 17.05, -6.67], ["Al", 2.05, 17.19, -8.88], ["Al", 4.13, 17.03, -10.87], ["Al", -2.18, 13.36, 0.06], ["Al", 0.07, 13.43, -2.14], ["Al", -1.77, 15.43, -2.25], ["Al", 10.85, 15.22, -4.35], ["Al", 1.63, 11.33, 2.19], ["Al", -0.13, 13.36, 2.22], ["Al", 1.64, 13.2, 0.04], ["Al", 3.37, 13.14, -2.13], ["Al", 5.7, 15.39, -6.51], ["Al", 12.74, 13.56, -0.16], ["Al", 12.83, 15.3, -2.24], ["Al", 3.68, 11.36, 4.35], ["Al", 5.52, 11.36, 2.08], ["Al", 3.59, 13.22, 2.11], ["Al", 5.47, 13.31, -0.04], ["Al", 7.3, 13.33, -2.11], ["Al", 5.39, 15.25, -2.21], ["Al", 7.2, 15.25, -4.18], ["Al", 8.81, 15.44, -6.39], ["Al", -1.78, 17.28, -0.08], ["Al", 0.31, 17.02, -2.22], ["Al", -1.78, 18.89, -2.28], ["Al", 7.34, 11.45, 4.18], ["Al", 2.06, 19.03, -6.77], ["Al", 7.31, 13.37, 2.0], ["Al", 10.84, 13.37, -2.11], ["Al", 9.01, 15.34, -2.1], ["Al", 3.72, 19.23, -4.56], ["Al", 5.64, 18.87, -6.61], ["Al", 3.78, 21.01, -6.72], ["Al", 10.78, 19.03, -4.3], ["Al", 1.89, 15.22, 2.13], ["Al", -3.61, 5.72, -6.58], ["Al", 1.91, 17.19, 0.24], ["Al", 3.45, 17.1, -2.23], ["Al", 1.84, 19.19, -2.39], ["Al", 8.89, 6.06, -8.79], ["Al", 0.15, 1.93, -2.2], ["Al", -1.79, 3.79, -2.24], ["Al", 0.01, 3.73, -4.39], ["Al", 5.23, 15.33, 2.05], ["Al", 5.27, 17.17, -0.05], ["Al", 1.87, 7.55, -10.97], ["Al", 7.28, 19.09, -4.32], ["Al", 8.92, 19.04, -6.61], ["Al", 7.33, 21.09, -6.61], ["Al", -5.37, 9.62, -8.68], ["Al", 3.54, 1.97, -2.28], ["Al", 1.93, 4.11, -2.25], ["Al", 3.56, 3.96, -4.5], ["Al", 5.49, 3.87, -6.63], ["Al", 3.53, 5.83, -6.61], ["Al", 10.84, 17.17, -2.26], ["Al", 7.3, 3.91, -4.38], ["Al", 1.93, 11.56, -15.28], ["Al", 7.49, 5.91, -6.49], ["Nb", 10.92, 4.01, -8.72], ["Nb", 5.46, 2.03, -4.49], ["Nb", -3.52, 7.69, -8.81], ["Nb", -1.86, 5.48, -4.41], ["Nb", -0.02, 7.75, -8.94], ["Nb", 1.93, 9.67, -13.14], ["Nb", 0.0, 3.86, -0.08], ["Nb", 1.59, 5.83, -4.48], ["Nb", 3.61, 7.69, -8.72], ["Nb", 5.62, 9.7, -13.18], ["Nb", 3.61, 3.91, -0.04], ["Nb", 5.48, 5.87, -4.56], ["Nb", 5.64, 5.96, -8.52], ["Nb", 1.93, 13.43, -13.05], ["Nb", -1.63, 10.22, -4.47], ["Nb", 0.08, 11.61, -8.84], ["Nb", -0.58, 7.5, 0.04], ["Nb", 1.45, 9.54, -4.46], ["Nb", 3.89, 11.37, -8.75], ["Nb", 5.76, 13.39, -13.14], ["Nb", -5.32, 13.3, -4.45], ["Nb", 3.5, 7.74, 0.01], ["Nb", 5.31, 9.55, -4.32], ["Nb", 7.47, 11.67, -8.7], ["Nb", 0.08, 15.28, -8.82], ["Nb", 9.28, 9.63, -4.0], ["Nb", -1.67, 13.27, -4.45], ["Nb", -0.38, 11.43, 0.06], ["Nb", 3.33, 15.0, -4.16], ["Nb", 3.96, 15.29, -8.7], ["Nb", 1.84, 9.51, 4.38], ["Nb", 3.53, 11.37, 0.02], ["Nb", 5.42, 13.27, -4.31], ["Nb", 7.69, 14.59, -8.72], ["Nb", -1.64, 17.12, -4.49], ["Nb", 7.34, 11.39, -0.1], ["Nb", 9.06, 13.28, -4.25], ["Nb", 4.08, 19.02, -8.95], ["Nb", -0.09, 15.23, 0.02], ["Nb", 1.98, 17.24, -4.51], ["Nb", 1.77, 13.3, 4.35], ["Nb", 3.5, 15.1, -0.21], ["Nb", 5.26, 17.08, -4.42], ["Nb", 7.23, 19.35, -8.88], ["Nb", 5.47, 13.32, 4.23], ["Nb", 7.23, 15.38, -0.03], ["Nb", 9.0, 17.14, -4.28], ["Nb", 10.93, 15.35, -0.04]]}, "notes_on_the_results": {"doubts": ["The perfect crystal should give zero, but gives 37 µΩ·cm in r²SCAN, 58 µΩ·cm in PBEsol and 57 µΩ·cm in LDA, as the fit can take low transitions between a crystal's own bands for scattering. But these cells' spectrum in PBEsol is flat on average up to 0.3 eV, and each method's value is within 10% of what its lowest 0.05 eV gives with no fit, so the fit probably doesn't err so here.", "The perfect crystal has few or slow carriers, which so few k-points sample poorly, so with few or weak defects the value may be off severalfold.", "In the relaxation up to 18% of a cell's atoms on sites moved by over 0.6 Å, so the lattice has partly rebuilt itself, and the name says only how it began.", "A cell changed its shape by 4%, which a film's surroundings might not allow.", "A relaxation stopped early, with forces of up to 0.09 eV/Å and pressures of up to 0.1 GPa."]}, "run_times": ["relaxations with the learned potential PET-MAD, and not DFT, 4 runs (169 to 192 atoms): 24 to 704 s each on 4 vCPUs (Intel Xeon).", "PBEsol relaxation, in VASP, 10 runs (169 to 192 atoms): 387 to 5,242 s each on 32 vCPUs (AMD EPYC, Intel Xeon).", "r²SCAN single point with optical matrix elements, in VASP, 6 runs (169 to 192 atoms): 1,126 to 5,154 s each on 32 vCPUs (AMD EPYC, Intel Xeon).", "PBEsol single point with optical matrix elements, in VASP, 6 runs (169 to 192 atoms): 732 to 1,551 s each on 32 vCPUs (AMD EPYC, Intel Xeon).", "LDA single point with optical matrix elements, in VASP, 6 runs (169 to 192 atoms): 763 to 1,526 s each on 32 vCPUs (AMD EPYC, Intel Xeon)."]}